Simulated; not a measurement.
{"formula": "Ca3C3Se", "space_group": "Cmmm", "property": "refractive index and optical absorption", "method": {"name": "r²SCAN by independent particles, moved to HSE06's gap, without excitons, local fields, phonons or spin–orbit coupling", "program": "dft", "known_error": "In our tests on 54 crystals with direct gaps over 1.2 eV, it missed the refractive index measured below the gap by 3% on average, while Abbe numbers were about a quarter too high, and absorption near the edge was often only half the measured."}, "notes": ["Local fields, which are strong in a molecule or a molecular ion, would lower the index most along its bonds, and can halve the birefringence.", "The onsets share the error of HSE06's gap. In our tests on 150 semiconductors to which it gave 1 to 4 eV, HSE06 missed the measured gap by 0.3 eV on average, and was up to about 1 eV too narrow in ionic ones.", "Coordinates of k are in the reciprocal axes of the conventional cell."], "caution": "Some of these results are doubtful; see the notes after them.", "structure": {"cell": {"a": 5.548, "b": 10.838, "c": 4.898}, "sites": [["Ca", "2a", 0, 0, 0], ["Ca", "4j", 0, 0.343, 0.5], ["C", "2d", 0, 0, 0.5], ["C", "4j", 0, 0.1222, 0.5], ["Se", "2b", 0.5, 0, 0]], "relaxed_in": "r²SCAN", "starting_structure": "a calculated one from the Open Quantum Materials Database"}, "values": {"refractive_index_at_long_wavelengths": 2.38, "electronic_permittivity": 5.8, "refractive_index_at_589_nm": 2.59, "refractive_index_at_589_nm_by_polarisation": {"along a": 2.28, "along b": 3.22, "along c": 2.29}, "birefringence_at_long_wavelengths": 0.801, "birefringence_at_589_nm": 0.941, "abbe_number": null, "onset_of_direct_absorption_at_1_per_μm_eV": 1.15, "onset_above_band_gap_eV": 0.14, "onset_of_direct_absorption_at_10_per_μm_eV": 2.51, "direct_absorption_at_589_nm_per_μm": 4.0, "efficiency_of_an_ideal_solar_cell_0.5_μm_thick_by_direct_absorption_percent": 26.6}, "ground_state": {"method": "r²SCAN", "program": "dft", "energy_above_hull_meV_per_atom": 132, "magnetic_order": "none"}, "notes_on_the_results": {"notes": ["Every transition is moved up by 0.41 eV, which makes the least direct gap 1.10 eV, as in HSE06. The band gap in HSE06 is 1.01 eV, and without phonons nothing is absorbed between the two.", "The transition across r²SCAN's least direct gap, at the zone-boundary point k = (0, 0, 0.5), is weak: its Kane energy 2|p|²/m is 0.78 eV, as a mean over polarisations (0.00 along a, 2.3 along b and 0.00 along c). The first transition at that point whose mean Kane energy is 1 eV or more lies 1.36 eV higher.", "Some polarisation reaches 1 per μm at 1.10 eV, and at 2.44 eV all of them do, a spread of 1.34 eV. By axis, it is first reached at 2.44 eV along a, 1.10 eV along b and 2.03 eV along c.", "Up to 8 eV, the mean ε₂, smoothed by 0.1 eV, has peaks of 5.4 at 2.9 eV, 4.1 at 4.5 eV, 5.8 at 6.7 eV and 6.0 at 7.5 eV.", "Light of 589 nm lies above the direct gap, so the index there is the real part of a complex one, which we haven't tested and which can change fast with the wavelength. The mean index rises by 0.4697 from 656 to 486 nm, for an Abbe number of 3.4, which doesn't count, since the crystal absorbs at or near those wavelengths.", "The mean indices, the absorption, its onsets and the efficiency are from n and k averaged over the three principal polarisations, whose permittivities are the eigenvalues of the complex tensor. The electronic permittivity is the mean of those eigenvalues in the static limit, and so needn't be the mean index squared. At 589 nm the three polarisations have indices of 2.28, 2.29 and 3.22, and coefficients 4πk/λ of 0.56, 1.1 and 10 per μm. Where the polarisations differ much, a real film or powder can be far from their mean, depending on its grains' size and orientation.", "Sunlight (AM1.5G) offers 47.8 mA/cm² above the band gap of 1.01 eV, of which a film 500 nm thick on a mirror, with no reflection at its front, absorbs 40.4 by direct transitions. With only the radiative loss of a perfect absorber with that gap, a film's efficiency would be 26.6%.", "The remaining notes are on the crystal's structure and ground state.", "Another structure of this formula, one from OQMD in space group P-6m2, lies 38 meV per atom below the crystal.", "At its size, the gap in r²SCAN is typically 20 to 40% too narrow, by our tests, and can be under half the real one."]}, "run_times": {"this_property": ["HSE06 single point with band energies (7 atoms, 150 k-points, bands at 3 k-points): 18 s on 16 vCPUs (Intel Xeon).", "r²SCAN single point with independent-particle optics (7 atoms, 240 k-points, 120-point k-mesh for the optics, 73 bands, k·p interpolation between the k-points): 64 s on 4 vCPUs (Intel Xeon).", "r²SCAN single point with independent-particle optics (7 atoms, 240 k-points, 1 k-point for the optics, 26 empty bands): 21 s on 4 vCPUs (Intel Xeon).", "Together these used 10 vCPU-minutes."]}}